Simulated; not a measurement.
{"material": "amorphous As₁₂Ge₆Te₅₀.₈Se₃₁.₂", "family": "chalcogenide glasses", "design": {"Ge": 6, "As": 12, "Sb": 0, "Si": 0, "Ga": 0, "chalcogens": {"Te": 62, "Se": 38}}, "nominal_atomic_percent": {"As": 12, "Ge": 6, "Te": 50.84, "Se": 31.16}, "method": "A learned potential (a NEP fitted to r²SCAN-D3) cooled 16 melts of about 400 atoms from 1400 K at 0.5 K/ps in LAMMPS. The melts were cooled under 0.1 GPa, which was then released. The densities and neighbours are the potential's, at 300 K, over the 16 that stayed amorphous. The mean coordination counts an atom's neighbours, which lie within 1.18 times the sum of the covalent radii. The neighbours are counted in the same way. The rest are means over small cells, which the potential quenched faster. r²SCAN-D3 in the DFT code relaxed the atoms without spin, in a cell whose volume the potential had set, and HSE06 was run on the result. A gap lies between a cell's highest filled and lowest empty levels at Γ. The gap without tail states leaves about four orbitals per hundred atoms out of each band. The formation energy is from the elements' crystals, with no correction. The quench is many orders of magnitude faster than any real melt's, and the glass has no hydrogen or pores, so a deposited film may be denser or lighter. This composition may crystallise or unmix when it is really melted. In tests r²SCAN-D3 lowered the potential's resting cells by 20 to 75 meV/atom, so the potential's structures are approximate.", "check_against_measurements": {"summary": "This method's density was compared with 44 bulk chalcogenide glasses. It was 5% low on average and 12% low at worst, and a change between any two was off by 4.4% (root mean square). Between like glasses of one series it did no better than keeping the volume of an atom constant. The error follows the composition, for a reason that is unchecked. Ge–As–Se glasses with at most 25% Ge and at least 60% Se were 6 to 10% too light and GeS₂ 12%, while selenides with 33 to 40% Ge were within 2%, glasses with Ga within about 3%, and tellurides 0 to 5% too light. The number density is the same quantity over the known mean mass, so it has the same errors. No deposited film was compared, and nor was any gap, formation energy or coordination number.", "properties": {"density": {"bar": "met", "least_change_taken_as_resolved": "13%"}, "number density": {"bar": "met", "least_change_taken_as_resolved": "13%"}}}, "density_g_per_cm3": {"mean": 5.046, "standard_error": 0.006}, "atoms_per_nm3": {"mean": 29.549, "standard_error": 0.038}, "mean_coordination": {"mean": 2.353, "standard_error": 0.006}, "formation_energy_ev_per_atom": {"mean": 0.043, "standard_error": 0.003}, "r2scan_gap_ev": {"mean": 0.56, "standard_error": 0.106}, "r2scan_gap_without_tail_states_ev": {"mean": 1.102, "standard_error": 0.017}, "hse06_gap_ev": {"mean": 0.849, "standard_error": 0.155}, "hse06_gap_without_tail_states_ev": {"mean": 1.496, "standard_error": 0.021}, "each_glass_density_g_per_cm3": [5.102, 5.022, 5.045, 5.068, 5.021, 5.04, 5.038, 5.054, 5.014, 5.099, 5.031, 5.019, 5.044, 5.04, 5.056, 5.034], "neighbours": {"As": {"As": {"number": 0.096, "distance_angstrom": 2.549}, "Ge": {"number": 0.013, "distance_angstrom": 2.513}, "Se": {"number": 2.081, "distance_angstrom": 2.435}, "Te": {"number": 0.816, "distance_angstrom": 2.684}}, "Ge": {"As": {"number": 0.026, "distance_angstrom": 2.513}, "Ge": {"number": 0.01, "distance_angstrom": 2.443}, "Se": {"number": 3.31, "distance_angstrom": 2.391}, "Te": {"number": 0.654, "distance_angstrom": 2.621}}, "Se": {"As": {"number": 0.801, "distance_angstrom": 2.435}, "Ge": {"number": 0.637, "distance_angstrom": 2.391}, "Se": {"number": 0.038, "distance_angstrom": 2.388}, "Te": {"number": 0.541, "distance_angstrom": 2.616}}, "Te": {"As": {"number": 0.193, "distance_angstrom": 2.684}, "Ge": {"number": 0.077, "distance_angstrom": 2.621}, "Se": {"number": 0.331, "distance_angstrom": 2.616}, "Te": {"number": 1.609, "distance_angstrom": 2.858}}}, "small_cells": {"asked": 6, "relaxed": 6, "with_hse06": 6, "whose_relaxation_ended_early": 0, "with_crystalline_order": 0}, "run_times": ["a learned potential's quench at 0.5 K/ps in LAMMPS, 4 melts to a run, 4 runs (398 to 401 atoms): 5,544 to 5,718 s each on 4 vCPUs (AMD EPYC).", "a learned potential's quench of 6 small cells in LAMMPS (81 atoms): 272 s on 4 vCPUs (AMD EPYC).", "r²SCAN-D3 relaxation, 6 runs (81 to 83 atoms): 279 to 557 s each on 16 vCPUs (AMD EPYC, Intel Xeon).", "r²SCAN-D3 single point, 6 runs (81 to 83 atoms): 13 to 54 s each on 16 vCPUs (AMD EPYC, Intel Xeon).", "HSE06 single point, 6 runs (81 to 83 atoms): 34 to 136 s each on 16 vCPUs (AMD EPYC, Intel Xeon)."]}